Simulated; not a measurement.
{"formula": "NaTbP2S6", "space_group": "P-1", "property": "band gap", "method": {"name": "HSE06, without phonons or spin–orbit coupling", "program": "our DFT code", "known_error": "In our tests on six semiconductors with 4f electrons in the core, HSE06's gap was narrower than the measured one, mostly an edge of absorption, by 0.35 eV on average and by up to 0.6."}, "notes": ["Real 4f levels can lie within the gap, and absorb light below it.", "Coordinates of k are in the reciprocal axes of the conventional cell.", "The remaining notes are on the crystal's structure and ground state.", "Tb is calculated as trivalent, with its 4f electrons held in the core, so their moment and levels are left out. Its PAW file is pslibrary's, regenerated with an added f projector that was set by agreement with VASP."], "values": {"band_gap_eV": 3.57, "gap_type": "indirect", "valence_top_at": "zone-boundary point k = (0.5, 0.5, 0)", "conduction_bottom_at": "zone-boundary point k = (0.5, 0, 0.5)", "least_direct_gap_eV": 3.61, "least_direct_gap_at": "zone-boundary point k = (0.5, 0, 0.5)"}, "structure": {"cell": {"a": 6.945, "b": 7.171, "c": 9.165, "alpha": 87.12, "beta": 87.93, "gamma": 87.78}, "sites": [["Na", "2i", 0.0302, 0.1015, 0.223], ["Tb", "2i", 0.4789, 0.6186, 0.2484], ["P", "2i", 0.1474, 0.5393, 0.5289], ["P", "2i", 0.4344, 0.8925, 0.9356], ["S", "2i", 0.1456, 0.5346, 0.7497], ["S", "2i", 0.1957, 0.7889, 0.4285], ["S", "2i", 0.2068, 0.8008, 0.0599], ["S", "2i", 0.3327, 0.3368, 0.4525], ["S", "2i", 0.3574, 0.3168, 0.0618], ["S", "2i", 0.3724, 0.0181, 0.7412]], "relaxed_in": "r²SCAN", "starting_structure": "a calculated one from the Open Quantum Materials Database"}, "ground_state": {"method": "r²SCAN", "program": "our DFT code", "energy_above_hull_meV_per_atom": 0, "band_gap_eV": 2.92, "magnetic_order_without_4f_moments": "none"}, "run_times": {"this_property": ["Our DFT code, HSE06 single point with band energies (20 atoms, 24 k-points, bands at 6 k-points): 2.9 min on 32 vCPUs (AMD EPYC)."]}}